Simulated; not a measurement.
{"formula": "Sc4Mg5Zr4", "space_group": "I4/m", "property": "magnetic ground state among collinear orders", "method": {"name": "r²SCAN", "program": "dft", "known_error": "On metals with no moment on V to Ni or in an f shell in our tests, it told rightly whether a magnet has a net moment or is an antiferromagnet in 4 of 7, gave moments to 7 of 18 that have no magnetic order, and made weak magnets' moments several times too large. Its competing phases and elements may have used any of our builds. Put on one zero, their energies agreed within 0.13 meV per atom in nine of ten, but about one magnetic run in fifty ended in another state."}, "notes": ["The moments are spins alone, and a site's is that within a sphere whose radius is about 0.4 of its atom's shortest bond.", "The polarisation is averaged over about 0.1 eV.", "r²SCAN can give a metal moments that are too large, or that the real one lacks, and can choose the wrong order."], "caution": "Some of these results are doubtful; see the notes after them.", "structure": {"cell": {"a": 13.531, "c": 3.336}, "sites": [["Sc", "8h", 0.1467, 0.248, 0], ["Mg", "2a", 0, 0, 0], ["Mg", "8h", 0.3209, 0.4517, 0], ["Zr", "8h", 0.0503, 0.6249, 0]], "relaxed_in": "r²SCAN", "starting_structure": "a calculated one from the Alexandria database"}, "values": {"magnetic_order": "ferromagnetic", "kind_of_order_is_decided_in_this_method": false, "net_moment_μB_per_formula_unit": 3.31, "magnetisation_T": 0.13, "site_moments_μB": {"Sc": 0.44, "Zr": 0.05}, "spin_polarisation_at_fermi_level_percent": 12, "list_of_orders": [{"order": "parallel spins", "energy_meV_per_magnetic_atom": 0}, {"order": "spins opposed in none of the Sc–Sc pairs at 3.26 Å and half at 5.51 Å", "energy_meV_per_magnetic_atom": 4.7}, {"order": "spins opposed in none of the Sc–Sc pairs at 3.26 Å and all at 5.51 Å", "energy_meV_per_magnetic_atom": 7.1}, {"order": "spins opposed in all of the Sc–Sc pairs at 3.26 Å and all at 5.51 Å (0.2 μB on Sc)", "energy_meV_per_magnetic_atom": 19.8}]}, "ground_state": {"method": "r²SCAN", "program": "dft", "energy_above_hull_meV_per_atom": 67}, "notes_on_the_results": {"notes": ["By their coarse meshes of k-points, the list's energies can be several meV off.", "The magnetic order is undecided, since the lowest states are too close to rank with confidence. One of them has opposed spins and no net moment, and the values are for another.", "This is the lowest state found from 12 collinear starts. The list's distances and energies, per Sc, are from rougher runs with fewer k-points, on the structure relaxed from parallel spins. With the full k-points, and relaxed only where that promised a gain, the best other state lies 3.3 meV per Sc higher. The list leaves out further states, from +22 up."]}}